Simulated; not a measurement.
{"formula": "YRh5Sn2", "space_group": "Immm", "property": "electric field gradients and quadrupole couplings", "method": {"name": "r²SCAN", "program": "dft", "known_error": "In our tests on 74 crystals, none a known magnet or with a U, 83 quadrupole couplings lay typically 10% from the measured ones, but small ones can be far off, and in four salts with nearly degenerate d orbitals Fe's Mössbauer splittings were mostly 1.6 to 3 times too large."}, "notes": ["The gradients are for atoms at rest. Vzz is the tensor's principal value of largest size. A site's number counts its element's sites in the structure's order.", "Spin–orbit coupling is left out, which can move the gradients at and beside Sn. In our tests it moved some heavy elements' by next to nothing, and Bi's in Bi₂Se₃ by over half.", "The gradients are those of the magnetic state, whose order, uneven filling of the orbitals or slight distortion can give a site a gradient or an asymmetry that the structure's symmetry forbids. Where it makes a site's atoms differ, the largest is given.", "The remaining notes are on the crystal's structure and ground state.", "The magnetic orders were compared without spin–orbit coupling, which is strong on Rh, and can change which is lowest."], "caution": "Some of these results are doubtful; see the notes after them.", "structure": {"cell": {"a": 4.077, "b": 5.942, "c": 11.958}, "sites": [["Y", "2a", 0, 0, 0], ["Rh", "2d", 0.5, 0, 0.5], ["Rh", "8l", 0, 0.2271, 0.3845], ["Sn", "4j", 0.5, 0, 0.2822]], "relaxed_in": "r²SCAN", "starting_structure": "a guess, made by putting other elements into a known structure and scaling its cell"}, "values": {"sites": {"Y": {"Vzz_1e21_V_per_m2": 8.47, "asymmetry": 0.45}, "Rh1": {"Vzz_1e21_V_per_m2": 3.93, "asymmetry": 0.4, "Vzz_axis": "along b"}, "Rh2": {"Vzz_1e21_V_per_m2": -4.37, "asymmetry": 0.82, "Vzz_axis": "towards a neighbouring Rh"}, "Sn": {"Vzz_1e21_V_per_m2": -12.9, "asymmetry": 0.56}}}, "ground_state": {"method": "r²SCAN", "program": "dft", "energy_above_hull_meV_per_atom": 136, "magnetic_order": "ferromagnetic", "kind_of_order_is_decided_in_this_method": false}, "notes_on_the_results": {"notes": ["By Löwdin's projections, Rh1's d orbitals hold 8.35 electrons, and dxy + dx²−y² − (dxz + dyz)/2 − dz² is −0.08, with z along the axis of Vzz; Rh2's d orbitals hold 8.46 electrons, and dxy + dx²−y² − (dxz + dyz)/2 − dz² is +0.09, with z along the axis of Vzz. These counts move charge from anions to cations, so they compare only between sites with like neighbours, and to about 0.03 electron. A positive imbalance makes Vzz more positive, but uneven p orbitals, which aren't counted, often outweigh it.", "At Y and Sn, a coarser mesh of k-points may change the gradient by up to a quarter, or by 0.04 × 10²¹ V/m² where it is small.", "Where the asymmetry is near 1, Vzz's sign and axis say little.", "The remaining notes are on the crystal's structure and ground state.", "The crystal's relaxation moved far from the starting structure.", "The magnetic order is undecided, since the lowest states are too close to rank with confidence. DFT often gives a metal weak moments that the real one lacks, so this one's may not be real."]}, "run_times": {"this_property": ["r²SCAN single point with electric field gradients, 2 runs (8 atoms, spin-polarised): 55 s (1,280 k-points) and 93 s (2,880 k-points) on 16 vCPUs (AMD EPYC).", "r²SCAN single point (8 atoms, 648 k-points, spin-polarised): 41 s on 16 vCPUs (AMD EPYC).", "Together these used 50 vCPU-minutes."]}}